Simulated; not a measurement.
{"formula": "VMo2Rh3", "space_group": "Cmmm", "property": "electric field gradients and quadrupole couplings", "method": {"name": "r²SCAN", "program": "dft", "known_error": "In our tests on 74 crystals, 83 quadrupole couplings of various elements lay typically 10% from the measured ones, and within 25% four times in five, though small ones can be far off."}, "notes": ["The gradients are for atoms at rest. Vzz is the tensor's principal value of largest size. A coupling is the size of eQVzz/h, for the isotope's tabulated quadrupole moment Q (Stone, IAEA, INDC(NDS)-0833, 2021). A site's number counts its element's sites in the structure's order."], "caution": "Some of these results are doubtful; see the notes after them.", "structure": {"cell": {"a": 3.845, "b": 11.534, "c": 7.651}, "sites": [["V", "4i", 0, 0.3355, 0], ["Mo", "2a", 0, 0, 0], ["Mo", "2d", 0, 0, 0.5], ["Mo", "4j", 0, 0.3334, 0.5], ["Rh", "4l", 0, 0.5, 0.2478], ["Rh", "8n", 0, 0.1674, 0.2437]], "relaxed_in": "r²SCAN", "starting_structure": "a calculated one from the Alexandria database"}, "values": {"sites": {"V": {"Vzz_1e21_V_per_m2": 1.21, "asymmetry": 0.04, "Vzz_axis": "along c", "isotope": "51V", "quadrupole_coupling_size_MHz": 1.52, "highest_NQR_line_MHz": 0.326}, "Mo1": {"Vzz_1e21_V_per_m2": 1.19, "asymmetry": 0.49, "isotope": "95Mo", "quadrupole_coupling_size_MHz": 0.631, "highest_NQR_line_MHz": 0.182}, "Mo2": {"Vzz_1e21_V_per_m2": null}, "Mo3": {"Vzz_1e21_V_per_m2": null}, "Rh1": {"Vzz_1e21_V_per_m2": 1.47, "asymmetry": 0.15}, "Rh2": {"Vzz_1e21_V_per_m2": 1.83, "asymmetry": 0.02}}}, "ground_state": {"method": "r²SCAN", "program": "dft", "energy_above_hull_meV_per_atom": 29, "magnetic_order": "none"}, "notes_on_the_results": {"notes": ["In 10²¹ V/m², Vzz comes out as −0.66 (asymmetry 0.25) at Mo2 and +0.74 (asymmetry 0.56) at Mo3. That isn't given as a value, since it changes much with the k-points.", "At V, a coarser mesh of k-points changes the gradient by 6%.", "By Löwdin's projections, V's d orbitals hold 3.82 electrons, and dxy + dx²−y² − (dxz + dyz)/2 − dz² is +0.15, with z along the axis of Vzz. These counts move charge from anions to cations, so they compare only between sites with like neighbours, and to about 0.03 electron. A positive imbalance makes Vzz more positive, but uneven p orbitals, which aren't counted, often outweigh it.", "At Mo1, Rh1 and Rh2, a coarser mesh of k-points may change the gradient by up to a quarter, or by 0.04 × 10²¹ V/m² where it is small."]}, "run_times": {"this_property": ["r²SCAN single point with electric field gradients, 2 runs (12 atoms): 11 s (540 k-points) and 20 s (1,080 k-points) on 16 vCPUs (AMD EPYC).", "r²SCAN single point (12 atoms, 600 k-points): 24 s on 16 vCPUs (AMD EPYC).", "Together these used 15 vCPU-minutes."]}}